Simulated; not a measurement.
{"formula": "Mn2B", "space_group": "I4/mcm", "property": "relaxed structure and ground state", "method": {"name": "HSEsol", "program": "dft", "in_general": "The crystal is relaxed with density functional theory in a plane-wave PAW code, using HSEsol, a hybrid of PBEsol with a quarter of exact exchange at short range, with spin. DFT starts from a learned potential's guess (PET-MAD or PET-OMat) where that lies near the starting structure, and from the starting structure too where the guess goes far. A few collinear magnetic orders are tried wherever a moment survives, and the relaxation keeps the starting symmetry unless such an order lowers it. All this is at 0 K, for perfectly ordered crystals, without zero-point energy, spin–orbit coupling, a Hubbard U or long-range dispersion forces. Here r²SCAN relaxes each crystal first and searches its magnetic orders. HSEsol then relaxes it again on a coarser k-mesh, and its energy is corrected to the usual mesh by the change that r²SCAN shows between the two. In HSE06, where we tested it, that leaves an error of about 2 meV per atom in an insulator, and up to 20 in a metal. Where both functionals give a crystal no moments and a gap of over 0.15 eV, and r²SCAN shows that the coarser mesh displaces its structure, that is corrected in the same way.", "caveats": ["In a magnetic alloy or element, HSEsol has several states of the d orbitals, and one of lower symmetry may lie below this one. In our tests in HSE06 one did in four of eight such metals, by 0.04 to 0.21 eV per atom. Opposed spins can themselves lower the symmetry and reach such a state, so the difference between the two orders may be off by as much.", "HSEsol keeps HSE06's screening length, which HSE06's authors chose partly by its agreement with 13 solids' measured band gaps."]}, "notes": ["In a magnetic alloy or element, HSEsol has several states of the d orbitals, and one of lower symmetry may lie below this one. In our tests in HSE06 one did in four of eight such metals, by 0.04 to 0.21 eV per atom. Opposed spins can themselves lower the symmetry and reach such a state, so the difference between the two orders may be off by as much.", "HSEsol began from r²SCAN's result, and ran on a coarser k-mesh. Its energy is corrected to the usual mesh by the change that r²SCAN shows between the two, which in a metal leaves it uncertain by 5 to 20 meV per atom."], "values": {"volume_Å3_per_atom": 10.89, "density_g_per_cm3": 6.14, "formation_energy_eV_per_atom": 0.107, "band_gap_eV": 0.0, "magnetic_order": "ferromagnetic", "net_spin_moment_μB_per_formula_unit": 6.75, "largest_atomic_spin_moment_μB": 3.43}, "structure": {"cell": {"a": 5.325, "c": 4.607}, "sites": [["Mn", "8h", 0.1735, 0.6735, 0], ["B", "4a", 0, 0, 0.25]], "relaxed_in": "HSEsol", "starting_structure": "a measured one from the Crystallography Open Database", "before_relaxation": {"space_group": "I4/mcm", "cell": {"a": 5.148, "c": 4.208}, "sites": [["Mn", "8h", 0.163, 0.663, 0], ["B", "4a", 0, 0, 0.25]]}}, "measured": ["Measured at an unlisted temperature: a = 5.148 Å and c = 4.208 Å (Acta Chemica Scandinavica, 1950; COD 1511237). The relaxed volume is 17.1% larger. In the measured cell, the relaxed fractional coordinates put every atom within 0.08 Å of its measured place."], "notes_on_the_results": {"notes": ["Relaxed Mn₂B: space group I4/mcm, 6 atoms in the primitive cell, 10.89 Å³ per atom, 6.14 g/cm³", "Neighbours: Mn has 4 B at 2.28 Å and 11 Mn at 2.58 to 2.95 Å. B has 8 Mn at 2.28 Å and 2 B at 2.30 Å.", "Formation energy: 0.107 eV per atom, from antiferromagnetic δ-Mn (space group Im-3m, not its usual form) and α-rhombohedral B (space group R-3m).", "Magnetism: ferromagnetic, with a net moment of 6.75 μB per formula unit (μ₀M = 2.410 T). The moments within atomic spheres, whose radii are about 0.4 of each atom's shortest bond and so grow with it, are Mn 3.43, B −0.37 μB. r²SCAN searched the magnetic orders from 16 collinear starts, and its best with opposed spins was then relaxed in HSEsol too. In HSEsol that lies 75 meV per Mn above parallel spins, give or take 30 on these k-meshes. In r²SCAN itself, the best order with opposed spins lies 277 meV per magnetic atom below parallel spins.", "r²SCAN had relaxed the crystal to 9.16 Å³ per atom.", "Band gap (HSEsol): none, so it is a metal."]}, "run_times": {"this_calculation": ["r²SCAN single point, 28 runs: from 3 s (6 atoms, 9×9×9 k-mesh, light settings) to 34 s (6 atoms, 12×12×12 k-mesh, spin-polarised) on 4 vCPUs (AMD EPYC), summing to 4.5 min.", "r²SCAN single point (12 atoms, 384 k-points, spin-polarised, light settings): 6 s on 16 vCPUs (AMD EPYC).", "r²SCAN relaxation (6 atoms, 9×9×9 k-mesh, spin-polarised, 10 steps): 15 s on 4 vCPUs (AMD EPYC).", "r²SCAN relaxation, 4 runs (6 atoms, spin-polarised): from 6 s (9×9×9 k-mesh, 8 steps) to 12 s (9×9×9 k-mesh, 7 steps) on 16 vCPUs, summing to 32 s.", "HSEsol single point, 6 runs (6 atoms, 6×6×6 k-mesh, spin-polarised): 31 s to 2.4 min each on 16 vCPUs, summing to 8.8 min.", "HSEsol relaxation, 3 runs (6 atoms, 6×6×6 k-mesh, spin-polarised): from 70 s (2 steps) to 11 min (15 steps) on 16 vCPUs, summing to 17 min.", "Together these used 7.3 vCPU-hours."]}}